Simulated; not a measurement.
{"formula": "LaYCo4B4", "space_group": "P4/mmm", "property": "orbital make-up of the electronic states", "method": {"name": "r²SCAN, with Löwdin's projections of the states", "program": "our DFT code", "known_error": "In our tests on 61 crystals, our DFT code and VASP agreed within 0.05 eV on a centre and 1 point on a share nine times in ten, but another choice of orbitals often changes a share by 10 to 60% of itself, and typically moves a centre by 0.1 eV, or by 0.3 for an early metal's d and 0.7 for a metal's p."}, "notes": ["Our DFT code projects the states on free atoms' orbitals, made orthogonal by Löwdin's method, and our own script averages over energy, so counts and shares are approximate.", "A shell's centre is the mean energy of the middle 80% of its filled states, over all its element's atoms, and its marks are the means around their 10% and 90% points. Its count includes its share of the bonds, so a formally empty shell has one too.", "Energies are from the Fermi level, and states are counted down to −12 eV, or −17 for La 5d, Y 4d and B 2p. A shell may have gaps between its marks, so its centre is a mean and needn't be a level. Weight in a distant band can pull a mark far out, and the centre too.", "Densities of states are of both spins, and are converged to about 5%, except beside narrow peaks and in dips. Those at the Fermi level are averaged over about 0.1 eV, so beside a steep edge they take in its tail.", "The rest of the states lies in shells that aren't named, such as most elements' outer s, or in no orbital, as between the atoms. Most metals' empty p shells aren't projected on, so their neighbours' counts and shares take in part of that weight.", "The d shells of La and Y are wide enough to take in part of the neighbours' states, so their weight in the filled states and at the Fermi level can be too high.", "The f shell of La is empty in the free atom, so its count is mixed in from other states, and its weight in the filled states and at the Fermi level depends much on the projection.", "The remaining notes are on the crystal's structure and ground state.", "r²SCAN puts the magnetic metals Cr, Fe and Co too low in energy beside many of their compounds, so one that has been made can seem unstable, most of all where that element is among its competing phases."], "structure": {"cell": {"a": 3.555, "c": 9.864}, "sites": [["La", "1a", 0, 0, 0], ["Y", "1d", 0.5, 0.5, 0.5], ["Co", "4i", 0, 0.5, 0.2632], ["B", "2g", 0, 0, 0.3519], ["B", "2h", 0.5, 0.5, 0.1766]], "relaxed_in": "r²SCAN", "starting_structure": "a guess, made by putting other elements into another crystal's structure, and relaxing or resizing it with learned potentials"}, "values": {"filled_shells": {"La 5d": {"electrons_per_atom": 2.1, "centre_eV": -2.9, "lower_mark_eV": -7.8, "upper_mark_eV": -0.4}, "La 4f": {"electrons_per_atom": 0.2, "centre_eV": -2.05, "lower_mark_eV": -5.6, "upper_mark_eV": -0.2}, "Y 4d": {"electrons_per_atom": 2.0, "centre_eV": -3.29, "lower_mark_eV": -7.9, "upper_mark_eV": -0.6}, "Co 3d": {"electrons_per_atom": 7.8, "centre_eV": -2.38, "lower_mark_eV": -4.6, "upper_mark_eV": -0.9}, "B 2p": {"electrons_per_atom": 2.5, "centre_eV": -3.44, "lower_mark_eV": -5.8, "upper_mark_eV": -1.5}}, "states_at_the_fermi_level_per_eV_per_atom": 0.39, "mean_states_per_eV_per_atom_in_ranges_from_the_fermi_level": {"−1.5 to 0 eV": 0.79, "−0.3 to 0 eV": 0.38, "0 to 0.3 eV": 0.32, "0 to 1.5 eV": 0.57}, "shares_at_the_fermi_level_percent": {"Co 3d": 46, "B 2p": 17, "La 5d": 15, "Y 4d": 12, "La 4f": 3, "the rest": 7}, "states_at_the_fermi_level_per_eV_per_atom_of_its_element": {"La 5d": 0.59, "La 4f": 0.11, "Y 4d": 0.46, "Co 3d": 0.44, "B 2p": 0.17}}, "ground_state": {"method": "r²SCAN", "program": "our DFT code", "energy_above_hull_meV_per_atom": 1, "magnetic_order": "none"}, "notes_on_the_results": {"notes": ["Within 1.5 eV of the Fermi level the density of states, per eV and atom and averaged over about 0.1 eV, is highest (1.55) at −0.95 eV. It stays above half of that from −2.08 to −0.78 eV, which reaches beyond those 1.5 eV. Within 1.5 eV of the Fermi level it is lowest (0.30) at +0.20 eV."]}, "run_times": {"this_property": ["Our DFT code, r²SCAN single point with density of states (10 atoms, 400 k-points, 2,527-point k-mesh for the density of states): 17 s on 16 vCPUs (AMD EPYC)."]}}